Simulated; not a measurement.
{"formula": "Na2Ca3B5O8(SO4)2(OH)2Cl", "space_group": "C2/c", "property": "point defect", "of": {"defect": "La on Ca's site", "site": ["Ca", "8f", 0.0879, 0.2595, 0.5975]}, "method": {"name": "HSE06 supercell at one k-point, with the atoms held where r²SCAN left them after a search in PBEsol, and corrected for its size", "program": "VASP 6.6.1, with our DFT code for the band gap and the permittivities, and pydefect 0.10.1 for the correction"}, "notes": ["Where La has a partly filled d or f shell, its levels are less sure, since its structures and spins come from semilocal functionals, and a hybrid too can misplace such a shell.", "Only the nearest neighbours are listed, so longer bonds may be left out.", "The remaining notes are on the crystal's structure and ground state.", "The gap in r²SCAN is typically 20 to 30% too narrow, by our tests."], "caution": "Some of these results are doubtful; see the notes after them.", "structure": {"cell": {"a": 10.088, "b": 7.825, "c": 18.704, "beta": 92.82}, "sites": [["Na", "8f", 0.157, 0.2775, 0.0764], ["Ca", "4e", 0, 0.3928, 0.25], ["Ca", "8f", 0.0879, 0.2595, 0.5975], ["H", "8f", 0.1523, 0.0551, 0.423], ["B", "4e", 0, 0.8067, 0.25], ["B", "8f", 0.1658, 0.0137, 0.8175], ["B", "8f", 0.2397, 0.2694, 0.7496], ["S", "8f", 0.1376, 0.477, 0.4223], ["Cl", "4a", 0, 0, 0], ["O", "8f", 0.0128, 0.4548, 0.3759], ["O", "8f", 0.0397, 0.1017, 0.8151], ["O", "8f", 0.1105, 0.3114, 0.7297], ["O", "8f", 0.1352, 0.345, 0.9499], ["O", "8f", 0.1383, 0.3542, 0.4809], ["O", "8f", 0.154, 0.1425, 0.2725], ["O", "8f", 0.22, 0.0338, 0.3891], ["O", "8f", 0.2291, 0.3709, 0.2096], ["O", "8f", 0.2471, 0.0446, 0.6223]], "relaxed_in": "r²SCAN", "starting_structure": "a calculated one from the Materials Project"}, "values": {"host_band_gap_eV": 7.51, "stable_charges": [1, 0, -1], "transition_levels": [{"charges": "+1/0", "above_valence_band_eV": 6.19, "below_conduction_band_eV": 1.32}, {"charges": "0/-1", "above_valence_band_eV": 6.41, "below_conduction_band_eV": 1.1}]}, "ground_state": {"method": "r²SCAN", "program": "our DFT code", "energy_above_hull_meV_per_atom": 0, "magnetic_order": "none"}, "notes_on_the_results": {"notes": ["Charges from +1 to −1 were calculated, in a supercell of 198 atoms whose images lie 10.1 Å apart. There, at one mean-value k-point, away from Γ, VASP relaxed 14 defect structures with PBEsol, and then, with r²SCAN, the best at each charge that the defect held. A relaxation stops, often at its first step in the second functional, once it is predicted to gain under 4 meV more in the first or 8 meV in the second, and that gain is counted. One that runs out of steps may have up to 50 meV left. The size correction (after Kumagai and Oba) uses a static permittivity of 6.8 to 7.9 by axis. Of two sites it is on the one that is lowest at a charge of +1, by 0.09 eV in PBEsol. Its other charges were started only there, and on another site its levels may differ.", "VASP then ran HSE06 on three of the defect's structures and on the perfect cell, with the atoms held. Those are the states that were stable in r²SCAN or might become so, with any other spin that lay lowest in PBEsol but that neither of the two could hold, and the hybrid hasn't tested any other charge. The valence-band top is the perfect cell's highest level, moved by r²SCAN's step from its k-point to the true top, and the gap of 7.5 eV is HSE06's by our DFT code.", "As the Fermi level rises through the gap, the defect's charge goes from +1 to 0, then −1. (+1/0) lies 6.19 eV above the valence-band top and 1.32 eV below the conduction-band bottom. (0/−1) lies 6.41 eV above the valence-band top and 1.10 eV below the conduction-band bottom.", "Counting from the valence-band top, the study from r²SCAN's energies, in the same gap, has (+1/0) at 6.05 eV; (0/−1) at 6.40 eV.", "At a charge of +1, it has 8 O at 2.41 to 2.79 Å and 1 Cl at 2.84 Å, where Ca had 7 O at 2.36 to 2.53 Å and 1 Cl at 2.84 Å. At a charge of 0, with one unpaired electron and 71% of the atoms' spin on one La and one B, it has 8 O at 2.49 to 2.83 Å, 1 B at 2.77 Å and 1 Cl at 2.95 Å, where Ca had 7 O at 2.36 to 2.53 Å and 1 Cl at 2.84 Å, and lies 0.3 Å off the site. At a charge of −1, it has 8 O at 2.48 to 2.89 Å, 1 B at 2.58 Å and 1 Cl at 3.05 Å, where Ca had 7 O at 2.36 to 2.53 Å and 1 Cl at 2.84 Å, and lies 0.4 Å off the site, and one O atom has moved 0.8 Å away from the defect's site.", "The charge 0 is stable by only 0.11 eV, which is within this method's error, so it may not be stable at all. In the study in r²SCAN, the last electron at a charge of −1 is bound hardly more deeply, if at all, than one that traps itself in the perfect crystal, which gains 1.09 eV with its self-interaction avoided. So it may belong or pass to the host, and that charge may not be stable. HSE06 often makes so wide a gap too narrow, by a few tenths of an eV or, in the widest, by over 2 eV, so levels may lie further from one edge or both than is given, and one just inside the true gap may be missed."], "on_the_method": {"known_error": "Twenty donors' levels were 0.13 eV from measured ones on average, but the eight deeper than 0.1 eV were 0.3 off and the worst 1.2."}}, "run_times": {"this_property": ["Our DFT code, r²SCAN single point (66 atoms, 16 k-points): 10 s on 16 vCPUs (AMD EPYC).", "Our DFT code, HSE06 single point with band energies (66 atoms, 9 k-points, bands at 1 k-point): 3.3 min on 16 vCPUs (AMD EPYC).", "Our DFT code, r²SCAN single point with band energies (66 atoms, 30 k-points, bands at 4 k-points): 13 s on 16 vCPUs (AMD EPYC).", "Our DFT code, r²SCAN DFPT Γ-point phonons, permittivity and Born charges with their ground state (66 atoms, 16 k-points, further k-points of its own for the field's response): 4.1 min on 16 vCPUs (AMD EPYC).", "pydefect, finite-size charge corrections, 15 runs: 2 to 4 s each on 4 vCPUs, summing to 42 s.", "Its runs, timed or not, include those on the perfect crystal, and the semilocal search for the defect's structures."]}}